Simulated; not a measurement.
{"material": "Nb(110) on TiSi(001) (FeB structure)", "family": "metal films on ceramics with which they would react", "design": {"metal": "Nb(110)", "substrate": "TiSi(001)"}, "interface": "Nb(110) on TiSi(001) (FeB structure)", "metal_structure": "bcc", "model": "A clean film on a clean face, at 0 K. It is strained to a common cell with at least six of its atoms to a layer, and never to a smaller one or a multiple of that, even where the two lattices match, so it usually meets the face at many different sites. The work of adhesion is the work to part them, or twice the metal's surface energy if that is less. The contact angle follows from it by the Young–Dupré equation.", "method": "r²SCAN+rVV10 with PAW at 450 eV, in the DFT code. The learned potential PET-MAD searched for the face's reconstruction and the film's placing, and DFT relaxed the lowest that it found, with the ceramic's lower half held and the film's outer layers rigid. There is no dipole correction. Each material's crystal and surface energy, and an insulator's band edges, were calculated once beforehand, and aren't among this design's timed runs.", "check_against_measurements": {"summary": "This method failed its check. On 45 pairs that would react, changes in the work of adhesion were 1.3 J/m² from those of liquid drops, mostly read at second hand, where 0.45 was allowed and predicting none gives 0.94. Under half of the large changes had the right sign. The drops' works were divided by 0.78, for temperature. A real drop lies on the products of its reaction, while this film lies on the unreacted crystal. The angle was not scored, and the height and any barrier are unchecked.", "properties": {}}, "work_of_adhesion_J_per_m2": 3.69, "work_to_part_J_per_m2": 3.69, "work_to_part_before_sides_relax_J_per_m2": 4.38, "work_to_part_by_PET_MAD_J_per_m2": 3.32, "given_back_as_sides_relax_J_per_m2": {"film": 0.45, "ceramic": 0.23}, "contact_angle_degrees": 61, "metal_surface_energy_J_per_m2": 2.48, "ceramic_surface_energy_mean_of_both_faces_J_per_m2": 2.23, "first_layer_above_highest_ceramic_atom_angstrom": 1.83, "first_layer_to_nearest_ceramic_atom": {"Nb–Ti": {"least_angstrom": 2.51, "mean_angstrom": 2.94, "film_atoms": 9, "film_atoms_near_the_least": 5, "near_means_within_angstrom": 0.35}, "Nb–Si": {"least_angstrom": 2.55, "mean_angstrom": 2.66, "film_atoms": 9, "film_atoms_near_the_least": 9, "near_means_within_angstrom": 0.35}}, "in_the_top_angstrom_of_a_cell_of_the_bare_face": "2 Si and 1 Ti", "area_angstrom2": 70.6, "film_principal_strains": [0.0379, -0.0154], "angle_as_laid_between_film_shortest_in_plane_bond_and_face_shortest_repeat_degrees": 14.3, "k_mesh": [4, 3, 1], "crystals": ["TiSi is indexed in Pnma, with a = 6.490 Å, b = 3.627 Å, c = 4.982 Å, as DFT relaxed it. It started from the Materials Project's entry mp-7092, which PET-MAD relaxed first."], "structure_relaxed_by_PET_MAD": {"cell_angstrom": [[-6.49, 3.627, 0.0], [-6.49, -7.255, 0.0], [0.0, 0.0, 28.692]], "elements": ["Ti", "Ti", "Ti", "Si", "Si", "Si", "Si", "Si", "Si", "Ti", "Ti", "Ti", "Ti", "Ti", "Ti", "Si", "Si", "Si", "Si", "Si", "Si", "Ti", "Ti", "Ti", "Ti", "Ti", "Ti", "Si", "Si", "Si", "Si", "Si", "Si", "Ti", "Ti", "Ti", "Ti", "Ti", "Ti", "Si", "Si", "Si", "Si", "Si", "Si", "Ti", "Ti", "Ti", "Nb", "Nb", "Nb", "Nb", "Nb", "Nb", "Nb", "Nb", "Nb", "Nb", "Nb", "Nb", "Nb", "Nb", "Nb", "Nb", "Nb", "Nb", "Nb", "Nb", "Nb", "Nb", "Nb", "Nb", "Nb", "Nb", "Nb", "Nb", "Nb", "Nb", "Nb", "Nb", "Nb", "Nb", "Nb", "Nb"], "positions_angstrom": [[-11.623, -2.719, 5.613], [-5.133, 0.908, 5.613], [-5.133, -2.719, 5.613], [-9.939, -0.906, 5.5], [-9.939, -4.533, 5.5], [-3.449, -0.906, 5.5], [-6.763, -0.906, 6.439], [-6.763, -4.533, 6.439], [-6.763, 2.721, 6.439], [-8.629, -2.72, 6.701], [-2.139, 0.908, 6.701], [-8.629, 0.908, 6.701], [-4.405, -4.534, 7.97], [-10.895, -4.534, 7.97], [-4.405, -0.906, 7.97], [-6.224, -6.348, 8.013], [-6.224, 0.907, 8.013], [-6.224, -2.72, 8.013], [-9.45, -2.72, 9.078], [-2.959, 0.907, 9.078], [-2.959, -2.72, 9.078], [-7.632, -0.907, 9.159], [-7.632, -4.534, 9.159], [-1.141, -0.907, 9.159], [-11.822, -2.735, 10.418], [-5.348, 0.911, 10.453], [-5.332, -2.708, 10.435], [-10.022, -0.91, 10.529], [-10.015, -4.537, 10.529], [-3.519, -0.9, 10.539], [-6.769, -0.899, 11.562], [-6.708, -4.574, 11.58], [-6.746, 2.768, 11.618], [-8.597, -2.735, 11.694], [-2.1, 0.919, 11.669], [-8.607, 0.91, 11.703], [-4.414, -4.55, 12.929], [-10.91, -4.628, 12.937], [-4.352, -0.862, 12.985], [-5.652, -6.436, 14.353], [-6.228, 0.864, 13.095], [-6.127, -2.678, 13.03], [-9.609, -2.798, 14.174], [-2.889, 1.002, 14.146], [-3.116, -2.694, 14.218], [-7.83, -0.964, 14.01], [-7.608, -4.414, 13.957], [-1.191, -0.912, 14.036], [-10.815, -1.598, 16.22], [-13.872, -1.761, 16.274], [-12.846, -4.345, 16.377], [-16.597, -1.003, 16.103], [-16.014, -4.188, 16.169], [-14.918, -6.766, 16.439], [-18.725, -3.442, 15.836], [-18.291, -6.236, 15.701], [-14.497, 1.224, 16.329], [-9.734, -0.723, 18.605], [-12.641, -0.287, 18.503], [-11.885, -3.117, 18.55], [-15.522, 0.072, 18.557], [-14.819, -2.76, 18.54], [-14.046, -5.562, 18.621], [-17.645, -2.39, 18.489], [-17.003, -5.206, 18.461], [-19.788, -4.753, 18.516], [-10.82, -1.944, 20.862], [-13.705, -1.54, 20.862], [-12.984, -4.362, 20.862], [-16.59, -1.138, 20.862], [-15.869, -3.959, 20.862], [-15.148, -6.78, 20.862], [-18.753, -3.556, 20.862], [-18.032, -6.377, 20.862], [-14.426, 1.281, 20.862], [-9.739, -0.734, 23.192], [-12.623, -0.331, 23.192], [-11.902, -3.153, 23.192], [-15.508, 0.072, 23.192], [-14.787, -2.75, 23.192], [-14.066, -5.571, 23.192], [-17.672, -2.347, 23.192], [-16.95, -5.168, 23.192], [-19.835, -4.765, 23.192]]}, "structure_relaxed_by_DFT": {"cell_angstrom": [[-6.49, 3.627, 0.0], [-6.49, -7.255, 0.0], [0.0, 0.0, 28.692]], "elements": ["Ti", "Ti", "Ti", "Si", "Si", "Si", "Si", "Si", "Si", "Ti", "Ti", "Ti", "Ti", "Ti", "Ti", "Si", "Si", "Si", "Si", "Si", "Si", "Ti", "Ti", "Ti", "Ti", "Ti", "Ti", "Si", "Si", "Si", "Si", "Si", "Si", "Ti", "Ti", "Ti", "Ti", "Ti", "Ti", "Si", "Si", "Si", "Si", "Si", "Si", "Ti", "Ti", "Ti", "Nb", "Nb", "Nb", "Nb", "Nb", "Nb", "Nb", "Nb", "Nb", "Nb", "Nb", "Nb", "Nb", "Nb", "Nb", "Nb", "Nb", "Nb", "Nb", "Nb", "Nb", "Nb", "Nb", "Nb", "Nb", "Nb", "Nb", "Nb", "Nb", "Nb", "Nb", "Nb", "Nb", "Nb", "Nb", "Nb"], "positions_angstrom": [[-11.623, -2.719, 5.613], [-5.133, 0.908, 5.613], [-5.133, -2.719, 5.613], [-9.939, -0.906, 5.5], [-9.939, -4.533, 5.5], [-3.449, -0.906, 5.5], [-6.763, -0.906, 6.439], [-6.763, -4.533, 6.439], [-6.763, 2.721, 6.439], [-8.629, -2.72, 6.701], [-2.139, 0.908, 6.701], [-8.629, 0.908, 6.701], [-4.405, -4.534, 7.97], [-10.895, -4.534, 7.97], [-4.405, -0.906, 7.97], [-6.224, -6.348, 8.013], [-6.224, 0.907, 8.013], [-6.224, -2.72, 8.013], [-9.45, -2.72, 9.078], [-2.959, 0.907, 9.078], [-2.959, -2.72, 9.078], [-7.632, -0.907, 9.159], [-7.632, -4.534, 9.159], [-1.141, -0.907, 9.159], [-11.844, -2.723, 10.44], [-5.365, 0.91, 10.445], [-5.342, -2.71, 10.442], [-10.018, -0.909, 10.536], [-10.027, -4.534, 10.533], [-3.526, -0.895, 10.536], [-6.78, -0.906, 11.561], [-6.728, -4.556, 11.594], [-6.77, 2.758, 11.604], [-8.608, -2.733, 11.682], [-2.121, 0.929, 11.674], [-8.612, 0.91, 11.682], [-4.408, -4.53, 12.939], [-10.937, -4.605, 12.922], [-4.39, -0.868, 12.943], [-5.659, -6.398, 14.301], [-6.251, 0.884, 13.08], [-6.161, -2.68, 13.075], [-9.606, -2.8, 14.167], [-3.01, 0.985, 14.127], [-3.098, -2.642, 14.155], [-7.853, -0.932, 13.989], [-7.653, -4.467, 13.954], [-1.203, -0.837, 13.988], [-10.781, -1.624, 16.216], [-13.759, -1.686, 16.289], [-12.826, -4.36, 16.3], [-16.573, -0.992, 16.103], [-15.917, -4.194, 16.144], [-14.907, -6.821, 16.36], [-18.636, -3.455, 15.765], [-18.222, -6.221, 15.691], [-14.422, 1.197, 16.273], [-9.68, -0.743, 18.536], [-12.602, -0.294, 18.466], [-11.873, -3.134, 18.493], [-15.496, 0.086, 18.494], [-14.779, -2.77, 18.489], [-14.001, -5.59, 18.512], [-17.603, -2.394, 18.423], [-16.935, -5.224, 18.39], [-19.738, -4.759, 18.449], [-10.788, -1.967, 20.742], [-13.672, -1.564, 20.742], [-12.951, -4.385, 20.742], [-16.557, -1.161, 20.742], [-15.836, -3.982, 20.742], [-15.115, -6.804, 20.742], [-18.721, -3.579, 20.742], [-18.0, -6.4, 20.742], [-14.394, 1.257, 20.742], [-9.706, -0.758, 23.072], [-12.591, -0.355, 23.072], [-11.87, -3.176, 23.072], [-15.476, 0.048, 23.072], [-14.754, -2.773, 23.072], [-14.033, -5.594, 23.072], [-17.639, -2.37, 23.072], [-16.918, -5.191, 23.072], [-19.802, -4.788, 23.072]]}, "notes_on_the_results": {"warnings": ["By PET-MAD's energies of known phases, these two would react, by 0.19 eV an atom. This is their contact before any new phase has grown."]}, "run_times": ["search of a film's placings with PET-MAD (84 atoms): 58 s on 16 vCPUs (Intel Xeon).", "r²SCAN+rVV10 relaxation of a slab, 5 runs (36 to 84 atoms): 43 to 231 s each on 16 vCPUs (AMD EPYC, Intel Xeon)."]}